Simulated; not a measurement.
{"material": "AlN with Mg on 16.7% of the cation sites and Hf on 16.7% of the cation sites, as a (0001) film at +1% biaxial strain", "wanted": "its permittivity, stiffness and piezoelectric constants", "series": ["AlN with 8 Mg on cation sites and 8 X on cation sites, in a cell of 48 formula units, as a film at +1% strain: the element X changes", "AlN with n Mg on cation sites and n Hf on cation sites, in a cell of 48 formula units, as a film at +1% strain: the number n changes", "AlN with 8 Mg on cation sites and 8 Hf on cation sites, in a cell of 48 formula units, as a film: the strain changes", "AlN with 8 X on cation sites and 8 Hf on cation sites, in a cell of 48 formula units, as a film at +1% strain: the element X changes"], "method": "Plane-wave PAW DFT in our DFT code, at 0 K, in a neutral periodic cell of 48 formula units, Al32Mg8Hf8N48, with a smooth cutoff centred at 570 eV (510 in HSE06). Structures were searched with the learned potential PET-MAD, and relaxed on the forces of r²SCAN+rVV10. The cations are in one fixed quasi-random arrangement. The film is a bulk cell with no surfaces, whose plane is held at this strain from the same composition's stress-free wurtzite phase (positive is tensile). Its height is free. Values in r²SCAN, PBEsol and LDA are each relaxed again in that functional, on its own lattice. Gaps are between the last filled and the first empty level on four k-points that include Γ, after a search for lower electronic states, and HSE06's are on the r²SCAN+rVV10 structures. Optical permittivities and Born charges are by perturbation theory, on k-points that our DFT code refines. The ions' harmonic response, the stiffness and the Berry phases are by finite differences on the k-point (¼, ¼, ¼).", "definitions": "Permittivities are relative and at fixed strain, stiffnesses are at fixed field, and piezoelectric constants are the proper ones. All are those of one domain, with no part from moving walls, hopping defects or a change of phase. Axis 3 is c, from a cation to the anion that it bonds along c, and the tensors are averaged about it. d33f = e33/C33 and e31f = e31 − e33·C13/C33 are a clamped film's, kt² = e33²/(e33² + ε₀·ε33·C33), and the sound speed is the longitudinal one at open circuit. Stiffnesses are the slopes of the stress in the strained state, and C13 is that of σ3. The effective polar frequency is that at which one vibration with all the Born charges' strength would give the ions' part of the permittivity. The shifts are means along axis 3, for a field or a strain along it, and linearity is tested only there. Coordinations are Hoppe's effective ones.", "known_errors": ["Mean errors of r²SCAN+rVV10 against measurements at room temperature, with marks that were set beforehand: undoped wurtzites' stiffness, 5% on 15 values (mark 10%); undoped wurtzites' piezoelectric constants, 17% on 6 values (mark 20%); undoped wurtzites' static permittivity, 8% on 5 values (mark 15%); AlScN's stiffness, 5% on 14 values (mark 10%) and 8% on 6 changes with doping (mark 50%); AlScN's piezoelectric constants e, 10% on 11 values (mark 20%) and 22% on 2 changes with doping (mark 50%); AlScN's piezoelectric constants d, 13% on 7 values (mark 30%); d33 in wurtzite alloys other than AlScN, 57% on 4 values (mark 30%), which misses; their gain in d33, 37% on 6 changes with doping (mark 50%); AlN alloys' coupling, 36% on 7 values (mark 30%) and 65% on 2 changes with doping (mark 50%), which misses; AlN alloys' sound speed, 6% on 5 values (mark 7%) and 20% on 3 changes with doping (mark 50%); AlN alloys' static permittivity, 19% on 8 values (mark 20%); wurtzites' optical permittivity, 12% on 11 values (mark 10%) and 37% on 5 changes with doping (mark 50%), which misses.", "For AlN and its alloys alone, the sizes were off by these amounts: static permittivity −35 to +15% (9 values); constants e −13 to +24% (14 values); constants d −22 to +28% (9 values); coupling −4 to +94% (7 values); stiffness −16 to +14% (19 values); optical permittivity −6 to −3% (3 values).", "Most alloys' measured values are films' or resonators', and laboratories differ by up to about half, so that error may not all be the method's. Strained films, GaN's piezoelectric constants and hosts other than AlN, GaN and ZnO weren't checked against measurements.", "Against denser k-meshes, in three alloys, the semilocal permittivities, stiffnesses and e33 moved by 0.2% at most, and the shears' e by under 2%.", "In 8 polar cells VASP, along our DFT code's patterns of shifts, differed on average by 12.6% in the ions' part of ε33, 1.2% in e33 and 0.3% in C33.", "In 12 nitride alloys, the standard deviation between two or three quasi-random arrangements was 0 to 8% in e33, 1 to 12% in d33f and 0 to 5% in ε33."], "phases": {"wurtzite": {"static_permittivity_33": {"r²SCAN+rVV10": 12.59, "r²SCAN": 12.53, "PBEsol": 13.57, "LDA": 13.4}, "static_permittivity_11": {"r²SCAN+rVV10": 9.03, "r²SCAN": 9.06, "PBEsol": 9.61, "LDA": 9.41}, "optical_permittivity_33": {"r²SCAN+rVV10": 5.04, "r²SCAN": 5.01, "PBEsol": 5.55, "LDA": 5.47}, "optical_permittivity_11": {"r²SCAN+rVV10": 4.78, "r²SCAN": 4.76, "PBEsol": 5.22, "LDA": 5.15}, "e33_C_per_m2": {"r²SCAN+rVV10": 2.72, "r²SCAN": 2.62, "PBEsol": 2.84, "LDA": 2.98}, "e31_C_per_m2": {"r²SCAN+rVV10": -0.66, "r²SCAN": -0.62, "PBEsol": -0.68, "LDA": -0.73}, "e15_C_per_m2": {"r²SCAN+rVV10": -0.21, "r²SCAN": -0.2, "PBEsol": -0.23, "LDA": -0.25}, "d33f_pm_per_V": {"r²SCAN+rVV10": 13.26, "r²SCAN": 12.63, "PBEsol": 15.58, "LDA": 15.88}, "e31f_C_per_m2": {"r²SCAN+rVV10": -2.27, "r²SCAN": -2.12, "PBEsol": -2.54, "LDA": -2.75}, "thickness_coupling_kt2_percent": {"r²SCAN+rVV10": 24.4, "r²SCAN": 23.0, "PBEsol": 26.9, "LDA": 28.5}, "C33_GPa": {"r²SCAN+rVV10": 205, "r²SCAN": 207, "PBEsol": 182, "LDA": 188}, "C11_GPa": {"r²SCAN+rVV10": 303, "r²SCAN": 301, "PBEsol": 283, "LDA": 298}, "C12_GPa": {"r²SCAN+rVV10": 133, "r²SCAN": 129, "PBEsol": 129, "LDA": 138}, "C13_GPa": {"r²SCAN+rVV10": 122, "r²SCAN": 118, "PBEsol": 119, "LDA": 127}, "C44_GPa": {"r²SCAN+rVV10": 107, "r²SCAN": 107, "PBEsol": 98, "LDA": 103}, "sound_speed_along_c_km_per_s": {"r²SCAN+rVV10": 7.55, "r²SCAN": 7.55, "PBEsol": 7.26, "LDA": 7.36}, "gap_eV": {"r²SCAN+rVV10": 2.58, "r²SCAN": 2.61, "PBEsol": 2.18, "LDA": 2.12, "HSE06": 3.39}, "lattice_constants_A": {"r²SCAN+rVV10": [3.268, 4.976], "r²SCAN": [3.272, 4.992], "PBEsol": [3.276, 4.973], "LDA": [3.251, 4.922]}, "what_explains_them_in_r²SCAN+rVV10": {"c_over_a": 1.523, "mean_u": 0.3949, "least_and_most_buckling_of_a_column_A": [0.32, 0.63], "volume_per_cation_site_A3": 23.02, "density_g_per_cm3": 4.747, "by_element": {"Al": {"coordination": 3.9, "bond_A": 1.909, "bader_charge_e": 2.49, "born_charge_11_33_e": [2.61, 2.76], "shift_against_N_pm_per_MV_per_cm": 0.26, "shift_against_N_pm_per_percent_of_strain": 1.11}, "Mg": {"coordination": 3.9, "bond_A": 2.07, "bader_charge_e": 1.7, "born_charge_11_33_e": [1.84, 2.04], "shift_against_N_pm_per_MV_per_cm": 0.36, "shift_against_N_pm_per_percent_of_strain": 1.77}, "Hf": {"coordination": 4.0, "bond_A": 2.05, "bader_charge_e": 2.33, "born_charge_11_33_e": [3.54, 4.09], "shift_against_N_pm_per_MV_per_cm": 0.49, "shift_against_N_pm_per_percent_of_strain": 2.61}, "N": {"coordination": 3.8, "bond_A": 1.948, "bader_charge_e": -2.33, "born_charge_11_33_e": [-2.64, -2.86]}}, "mean_stress_in_the_plane_GPa": 3.1, "effective_polar_frequency_11_33_per_cm": [600, 485], "ions'_part_of_the_permittivity_33": {"linear": 7.56, "between fields of ±1 MV/cm": 7.55}, "with_the_ions_clamped": {"e33_C_per_m2": -0.38, "C33_GPa": 382}, "ions'_part_of_e33_C_per_m2": {"linear": 3.1, "between strains of ±0.5%": 3.1}}}}, "changes": {"from": "AlN with Mg on 16.7% of the cation sites and Hf on 16.7% of the cation sites, as a (0001) film at 0% biaxial strain", "the wurtzite phase's static permittivity along c": {"r²SCAN+rVV10": 0.65, "r²SCAN": 0.63, "PBEsol": 0.78, "LDA": 0.79, "methods_agree_on_the_sign": "yes"}, "the wurtzite phase's e33, in C/m²": {"r²SCAN+rVV10": 0.35, "r²SCAN": 0.34, "PBEsol": 0.39, "LDA": 0.4, "methods_agree_on_the_sign": "yes"}, "the wurtzite phase's d33 with its plane clamped, in pm/V": {"r²SCAN+rVV10": 3.04, "r²SCAN": 2.88, "PBEsol": 3.85, "LDA": 3.92, "methods_agree_on_the_sign": "yes"}, "the wurtzite phase's thickness coupling kt², in %": {"r²SCAN+rVV10": 5.8, "r²SCAN": 5.6, "PBEsol": 6.6, "LDA": 6.8, "methods_agree_on_the_sign": "yes"}, "the wurtzite phase's C33, in GPa": {"r²SCAN+rVV10": -27, "r²SCAN": -27, "PBEsol": -27, "LDA": -28, "methods_agree_on_the_sign": "yes"}}, "r²SCAN+rVV10_structure_of_the_wurtzite_phase": {"cell_A": [[9.805, 0.0, 0.0], [0.0, 11.321, 0.0], [0.0, 0.0, 9.953]], "fractional_positions": {"Al": "0.9939 0.0087 0.9996; 0.1665 0.2410 0.0029; 0.0024 0.1607 0.2516; 0.9933 0.0059 0.5035; 0.1597 0.2496 0.5039; 0.9985 0.1696 0.7509; 0.1678 0.4089 0.7489; 0.9952 0.6735 0.2575; 0.1616 0.9300 0.2525; 0.9950 0.4961 0.5154; 0.9881 0.6687 0.7475; 0.1649 0.9319 0.7522; 0.3297 0.1663 0.2576; 0.5047 0.4037 0.2547; 0.5064 0.2448 0.5100; 0.3379 0.4935 0.0065; 0.5058 0.7535 0.9923; 0.5049 0.9272 0.2581; 0.5128 0.7568 0.5094; 0.4996 0.9143 0.7502; 0.8325 0.2394 0.9961; 0.6671 0.1575 0.2562; 0.6699 0.9973 0.5032; 0.8326 0.2433 0.5066; 0.6705 0.1609 0.7465; 0.8262 0.4104 0.7491; 0.6588 0.4991 0.9926; 0.8347 0.9245 0.2554; 0.6727 0.5004 0.5115; 0.8297 0.7558 0.5061; 0.6706 0.6683 0.7554; 0.8358 0.9231 0.7531", "Mg": "0.1645 0.4067 0.2465; 0.3385 0.0007 0.0004; 0.3383 0.0042 0.4925; 0.3309 0.1607 0.7388; 0.5036 0.4157 0.7435; 0.3424 0.6653 0.7566; 0.6689 0.9944 0.9963; 0.8276 0.7622 0.9942", "Hf": "0.9980 0.4957 0.9827; 0.1583 0.7615 0.9823; 0.1646 0.7581 0.5100; 0.5010 0.2479 0.9881; 0.3345 0.6711 0.2284; 0.3325 0.4924 0.4922; 0.8351 0.4090 0.2490; 0.6714 0.6695 0.2415", "N": "0.9971 0.0025 0.1940; 0.1627 0.2347 0.1925; 0.9953 0.1675 0.4428; 0.1480 0.4153 0.4525; 0.9990 0.0071 0.6921; 0.1502 0.2543 0.6914; 0.9991 0.1728 0.9433; 0.1792 0.4101 0.9475; 0.9952 0.5146 0.1898; 0.1517 0.7602 0.1988; 0.9913 0.6610 0.4524; 0.1470 0.9220 0.4409; 0.9960 0.4984 0.7115; 0.1531 0.7569 0.7165; 0.9919 0.6658 0.9352; 0.1539 0.9327 0.9424; 0.3341 0.0003 0.2186; 0.5041 0.2437 0.2012; 0.3326 0.1895 0.4471; 0.5197 0.4111 0.4467; 0.3328 0.9820 0.6959; 0.5150 0.2423 0.6964; 0.3250 0.1723 0.9475; 0.4974 0.4255 0.9515; 0.3473 0.4915 0.2053; 0.5055 0.7658 0.1889; 0.3442 0.6750 0.4421; 0.5180 0.9095 0.4442; 0.3197 0.4953 0.6905; 0.5158 0.7496 0.6946; 0.3374 0.6614 0.9796; 0.5002 0.9041 0.9370; 0.6695 0.9997 0.2068; 0.8336 0.2364 0.1911; 0.6706 0.1644 0.4469; 0.8340 0.4144 0.4550; 0.6701 0.9981 0.6936; 0.8338 0.2492 0.6951; 0.6777 0.1672 0.9357; 0.8181 0.4068 0.9478; 0.6600 0.4903 0.1896; 0.8428 0.7600 0.2067; 0.6708 0.6638 0.4481; 0.8359 0.9173 0.4486; 0.6818 0.5082 0.6972; 0.8320 0.7537 0.6964; 0.6592 0.6595 0.9517; 0.8480 0.9268 0.9368"}}, "run_times": ["one phase's search with PET-MAD, and its r²SCAN+rVV10 relaxations in our DFT code, 2 runs (96 atoms): 214 to 272 s each on 8 vCPUs (AMD EPYC).", "one phase's r²SCAN+rVV10 relaxations in our DFT code as a clamped film, with starts and steps from PET-MAD (96 atoms): 106 s on 8 vCPUs (AMD EPYC).", "r²SCAN+rVV10 relaxations and responses to fields and strains, for 1 phase, in our DFT code (96 atoms): 1,125 s on 16 vCPUs (Intel Xeon).", "the phases relaxed again in r²SCAN, in our DFT code, with steps from PET-MAD (96 atoms): 110 s on 8 vCPUs (Intel Xeon).", "r²SCAN relaxations and responses to fields and strains, for 1 phase, in our DFT code (96 atoms): 922 s on 16 vCPUs (Intel Xeon).", "the phases relaxed again in PBEsol, in our DFT code, with steps from PET-MAD (96 atoms): 41 s on 8 vCPUs (AMD EPYC).", "PBEsol relaxations and responses to fields and strains, for 1 phase, in our DFT code (96 atoms): 360 s on 16 vCPUs (AMD EPYC).", "the phases relaxed again in LDA, in our DFT code, with steps from PET-MAD (96 atoms): 117 s on 8 vCPUs (Intel Xeon).", "LDA relaxations and responses to fields and strains, for 1 phase, in our DFT code (96 atoms): 1,315 s on 16 vCPUs (Intel Xeon).", "HSE06 single points in our DFT code, with a search for lower electronic states (96 atoms): 12 s on one H100."]}